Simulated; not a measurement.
{"material": "amorphous SiO₂/largely crystalline HfO₂ with an oxide layer of 75% Tb and 25% Sc", "family": "dipole layers between amorphous silica and largely crystalline hafnia", "design": {"dopant": "Sc", "codopant": "Tb", "share": 75}, "added_cations_1e14_per_cm2": {"Sc": 1.81, "Tb": 5.44}, "method": "Learned potentials made this structure. NEP89 quenched the two films, and PET-MAD relaxed them, and then, with every mass set to 25 u, melted the middle of the stack at 5000 K, held it at 3200 K for 4.5 ps, cooled it to 1400 K in 9 ps and then to 100 K, and relaxed it. r²SCAN in our DFT code at 500 eV (PAW, Γ point, dipole correction) then relaxed it for up to 12 steps, towards 0.12 eV/Å. Atoms tagged 0 stayed where the potentials put them, and those tagged 2 moved as one body. The undoped stacks' and crystalline oxides' values were calculated beforehand in our DFT code, with the same PAW files. A threshold shift is the vacuum step of a blank, which is the same stack with a layer of HfO₂, less this stack's. The learned potential is poor for open 4f shells, so it melted Y in place of Tb, and only the DFT relaxation tells the two apart. There Tb is trivalent, with its 4f electrons held in the core, so their levels are left out of the gap.", "check_against_measurements": "This method missed its check: for six elements, differences between mean shifts were 0.32 V off, where 0.25 was allowed and predicting no change gives 0.44. That supports a large change's direction, and not its size. The other quantities are unchecked. Measured with Sc alone, in other stacks: −0.05 V for a whole film of its oxide, with fixed charge taken out (Adachi et al., ECS Transactions 11(4), 157, 2007). No measured shift was compared for Tb.", "limits": "There is no silicon channel, gate metal or fixed charge, and the layer was put at the interface by hand. The potentials have no explicit long-range electrostatics. PET-MAD's energies favour large dipoles more than r²SCAN's do, so it probably exaggerates differences between layers. The slab's free faces can set its gap. The melt's height is fixed by an assumed volume for each oxide, which the added thickness mostly repeats.", "note": "This is one small glass. Its step scatters from glass to glass by 0.6 to 1.2 V, depending on the layer, so only the mean of many is a prediction. A state's shares are as our DFT code divides it among the atoms, and another division would give other shares.", "caution": "Some of these results are doubtful; see the notes after them.", "zero_of_the_shifts": "The blank only adds HfO₂ to HfO₂, which should shift nothing, yet its vacuum step lies 0.26 ± 0.05 V from that of the stack with no layer, for an unknown cause. So the zero of these shifts is unsure by about that much, and those from the blank were mostly more negative than the measured ones. This layer's mean shift is negative from the blank and positive from the stack with no layer, so the calculation doesn't show which way it moves a threshold.", "threshold_shift_of_all_cells_V": {"mean": -0.254, "standard_error": 0.078, "cells": 127, "mean_from_the_stack_with_no_layer": 0.014}, "r2SCAN": {"vacuum_step_hafnia_less_silica_eV": -0.059, "slab_gap_eV": 4.183, "highest_filled_state_shares": {"O": 0.95, "Si": 0.0, "Hf": 0.05, "Tb": 0.0, "Sc": 0.0}, "lowest_empty_state_shares": {"O": 0.59, "Si": 0.12, "Hf": 0.15, "Tb": 0.13, "Sc": 0.01}, "threshold_shift_V": -1.461, "largest_force_left_eV_per_angstrom": 0.264, "dopants": {"Sc": {"effective_coordination_number": 5.82, "oxygen_bond_angstrom": 2.112, "share_of_its_oxygens_on_Si": 0.0, "share_of_its_oxygens_on_Hf": 1.0}, "Tb": {"effective_coordination_number": 5.45, "oxygen_bond_angstrom": 2.285, "share_of_its_oxygens_on_Si": 0.39, "share_of_its_oxygens_on_Hf": 0.79}}, "Si_O_Si_bridges": 42, "oxygens_on_one_Si": 12, "O_O_bonds": 0}, "structure_from_the_learned_potentials": {"cell_angstrom": [10.5, 10.5, 29.0], "elements": "O Si O Si O O O Si O O Si Si O O Si Si O Si O Si O O O O O O Si O O Si Si O Si O O O O O O O O O Si O Si Si Si Si O O O O O O O O Si Si O O O O Si Si O O Si O O O O Si O O Hf O Hf O O O O O O O Hf Hf O Hf O O O O O O O O O O O Hf O Hf O O O Hf Hf O Hf O Hf O O O O Hf O O O O O Hf Hf Hf O Hf O Hf O O O O O Hf Hf O Hf Hf Hf O Hf O Hf O O O O Tb O O Tb O O O Tb Tb Sc O O O Sc O Tb Tb", "tags": "10011010111001110001011000111001110010000001100101111000100010110011111012112111111111122212211122222221211122212221212122211111222121122221112211111111111111111111", "positions_angstrom": [[6.138, 10.166, 13.028], [8.084, 5.656, 6.611], [2.458, 1.23, 7.807], [2.329, 1.843, 10.958], [4.018, 6.207, 10.003], [4.621, 7.228, 5.516], [2.207, 3.078, 9.905], [8.967, 0.831, 7.195], [4.725, 4.423, 15.028], [5.968, 8.068, 10.403], [3.451, 5.153, 14.323], [7.81, 8.662, 6.812], [7.625, 8.585, 8.445], [8.229, 6.677, 10.57], [0.639, 8.43, 11.942], [6.66, 9.26, 9.561], [8.011, 5.58, 8.239], [2.859, 3.557, 5.778], [8.404, 7.239, 6.284], [6.901, 7.137, 11.342], [5.014, 1.647, 7.254], [7.511, 8.069, 12.562], [7.299, 3.427, 11.944], [6.356, 9.006, 6.18], [0.539, 3.223, 7.975], [4.599, 8.04, 7.979], [5.11, 2.343, 11.054], [9.311, 4.391, 10.298], [5.919, 5.975, 11.864], [5.016, 5.669, 5.93], [3.93, 6.607, 8.405], [7.498, 10.046, 10.743], [1.23, 7.392, 9.265], [10.215, 7.559, 12.872], [9.648, 1.973, 6.246], [4.716, 5.544, 7.508], [1.178, 0.801, 10.398], [10.43, 6.488, 8.963], [6.643, 5.344, 5.846], [5.637, 10.237, 8.769], [2.336, 6.854, 8.163], [2.965, 3.714, 7.389], [6.07, 1.26, 8.4], [5.258, 2.118, 12.669], [4.481, 5.374, 11.326], [10.417, 3.417, 6.457], [4.815, 8.59, 6.45], [7.541, 9.746, 12.364], [9.85, 0.458, 8.49], [10.151, 9.532, 11.054], [4.047, 0.288, 14.413], [1.869, 2.036, 12.472], [1.471, 7.453, 10.902], [3.967, 4.629, 5.183], [7.546, 1.38, 7.753], [0.984, 8.976, 9.055], [5.373, 0.899, 13.798], [3.644, 0.997, 6.665], [3.87, 9.921, 6.235], [9.304, 4.615, 6.226], [4.668, 3.868, 10.844], [1.226, 3.705, 5.474], [9.037, 5.772, 9.489], [8.83, 3.8, 11.75], [8.76, 9.914, 6.407], [3.258, 1.998, 5.418], [0.219, 10.231, 9.641], [6.424, 1.642, 14.796], [6.11, 2.057, 9.806], [9.108, 4.886, 12.984], [9.806, 2.573, 12.22], [2.073, 2.758, 8.342], [2.838, 5.189, 17.585], [3.277, 9.143, 21.995], [8.943, 6.74, 14.139], [8.52, 7.796, 20.184], [1.525, 8.029, 22.281], [1.485, 7.793, 20.128], [2.962, 10.211, 18.53], [3.294, 2.637, 18.122], [0.136, 10.222, 18.765], [8.495, 5.363, 19.454], [5.045, 2.567, 20.219], [1.588, 8.221, 16.345], [1.53, 8.813, 18.345], [1.497, 6.138, 16.296], [8.746, 10.461, 13.17], [10.275, 0.116, 23.384], [8.524, 4.213, 23.81], [5.023, 4.213, 23.817], [10.312, 5.793, 15.202], [8.527, 1.407, 23.759], [1.527, 9.467, 23.807], [5.051, 7.798, 20.138], [1.546, 5.184, 19.958], [0.213, 5.227, 17.746], [10.274, 9.143, 21.994], [8.524, 9.465, 23.81], [5.024, 6.656, 23.76], [3.276, 5.363, 23.386], [10.272, 1.366, 21.799], [3.277, 0.112, 23.386], [1.522, 6.657, 23.753], [8.527, 2.679, 20.165], [1.521, 1.409, 23.756], [10.1, 1.427, 19.681], [10.266, 6.345, 19.644], [6.747, 2.793, 17.985], [6.775, 0.114, 23.386], [3.277, 3.893, 21.995], [8.523, 2.778, 22.284], [5.343, 0.241, 19.185], [6.771, 3.894, 21.996], [3.277, 1.366, 21.804], [5.025, 9.464, 23.813], [3.498, 1.354, 19.594], [6.77, 6.617, 21.804], [7.071, 5.985, 14.616], [6.772, 9.145, 21.994], [1.545, 2.238, 20.1], [10.274, 6.615, 21.799], [8.524, 8.029, 22.283], [6.773, 5.362, 23.388], [0.25, 0.765, 12.751], [6.872, 8.097, 18.189], [8.72, 9.201, 18.495], [3.27, 7.649, 18.261], [6.645, 7.245, 16.205], [1.528, 4.215, 23.809], [3.276, 6.616, 21.802], [5.028, 1.407, 23.762], [8.321, 0.192, 19.768], [8.526, 6.654, 23.754], [3.284, 6.295, 19.694], [6.781, 6.517, 19.578], [10.276, 3.891, 21.994], [5.025, 8.026, 22.285], [1.526, 2.777, 22.282], [10.276, 5.363, 23.383], [10.188, 7.747, 18.18], [6.782, 1.604, 19.618], [5.036, 8.465, 16.248], [5.024, 2.776, 22.286], [6.773, 1.368, 21.802], [10.304, 2.623, 18.09], [0.091, 1.375, 14.569], [3.162, 6.667, 14.889], [8.476, 0.986, 15.322], [3.566, 5.318, 12.676], [8.346, 8.001, 15.578], [3.244, 8.883, 15.002], [1.452, 9.503, 12.874], [2.042, 4.486, 14.862], [3.842, 1.326, 10.758], [6.742, 3.842, 14.043], [8.602, 4.009, 17.668], [1.539, 3.741, 18.505], [8.605, 3.277, 15.416], [5.027, 5.309, 19.433], [8.272, 10.42, 17.056], [4.831, 8.968, 18.407], [6.709, 5.621, 17.423], [0.033, 3.65, 14.275], [4.903, 4.076, 17.555]]}, "structure_after_r2SCAN": {"cell_angstrom": [10.5, 10.5, 29.0], "elements": "O Si O Si O O O Si O O Si Si O O Si Si O Si O Si O O O O O O Si O O Si Si O Si O O O O O O O O O Si O Si Si Si Si O O O O O O O O Si Si O O O O Si Si O O Si O O O O Si O O Hf O Hf O O O O O O O Hf Hf O Hf O O O O O O O O O O O Hf O Hf O O O Hf Hf O Hf O Hf O O O O Hf O O O O O Hf Hf Hf O Hf O Hf O O O O O Hf Hf O Hf Hf Hf O Hf O Hf O O O O Tb O O Tb O O O Tb Tb Sc O O O Sc O Tb Tb", "tags": "10011010111001110001011000111001110010000001100101111000100010110011111012112111111111122212211122222221211122212221212122211111222121122221112211111111111111111111", "positions_angstrom": [[6.052, 10.17, 12.888], [8.084, 5.656, 6.611], [2.458, 1.23, 7.807], [2.316, 1.872, 10.958], [4.017, 6.233, 9.983], [4.621, 7.228, 5.516], [2.212, 3.107, 9.898], [8.967, 0.831, 7.195], [4.832, 4.387, 14.829], [5.984, 8.055, 10.378], [3.527, 5.072, 14.169], [7.81, 8.662, 6.812], [7.625, 8.585, 8.445], [8.23, 6.615, 10.584], [0.711, 8.467, 11.86], [6.665, 9.263, 9.559], [8.011, 5.58, 8.239], [2.859, 3.557, 5.778], [8.404, 7.239, 6.284], [6.905, 7.125, 11.335], [5.014, 1.647, 7.254], [7.505, 8.089, 12.526], [7.375, 3.547, 11.816], [6.356, 9.006, 6.18], [0.539, 3.223, 7.975], [4.599, 8.04, 7.979], [5.113, 2.37, 10.99], [9.4, 4.347, 10.181], [5.888, 5.988, 11.848], [5.016, 5.669, 5.93], [3.93, 6.607, 8.405], [7.524, 10.049, 10.712], [1.232, 7.391, 9.245], [10.241, 7.649, 12.767], [9.648, 1.973, 6.246], [4.716, 5.544, 7.508], [1.233, 0.816, 10.322], [10.43, 6.488, 8.963], [6.643, 5.344, 5.846], [5.637, 10.237, 8.769], [2.336, 6.854, 8.163], [2.965, 3.714, 7.389], [6.07, 1.26, 8.4], [5.318, 2.192, 12.591], [4.505, 5.346, 11.245], [10.417, 3.417, 6.457], [4.815, 8.59, 6.45], [7.512, 9.754, 12.336], [9.85, 0.458, 8.49], [10.186, 9.574, 11.034], [4.011, 0.423, 14.299], [1.819, 2.07, 12.455], [1.531, 7.452, 10.864], [3.967, 4.629, 5.183], [7.546, 1.38, 7.753], [0.984, 8.976, 9.055], [5.375, 0.936, 13.696], [3.644, 0.997, 6.665], [3.87, 9.921, 6.235], [9.304, 4.615, 6.226], [4.74, 3.888, 10.662], [1.226, 3.705, 5.474], [9.05, 5.754, 9.477], [8.932, 3.795, 11.649], [8.76, 9.914, 6.407], [3.258, 1.998, 5.418], [0.248, 10.255, 9.619], [6.482, 1.6, 14.668], [6.145, 2.031, 9.799], [9.36, 4.882, 12.817], [9.791, 2.475, 12.094], [2.073, 2.758, 8.342], [2.966, 4.999, 17.314], [3.35, 9.03, 21.47], [9.099, 6.725, 14.04], [8.585, 7.699, 19.677], [1.597, 7.916, 21.756], [1.55, 7.702, 19.616], [2.994, 10.051, 18.11], [3.318, 2.416, 17.629], [0.047, 10.168, 17.96], [8.559, 5.277, 19.136], [5.191, 2.413, 19.606], [1.574, 8.305, 15.835], [1.502, 8.772, 17.83], [1.702, 6.163, 16.11], [8.689, 10.475, 13.168], [10.348, 0.003, 22.858], [8.597, 4.101, 23.284], [5.096, 4.1, 23.292], [10.508, 5.821, 15.008], [8.599, 1.295, 23.233], [1.6, 9.355, 23.282], [4.991, 7.657, 19.594], [1.619, 5.028, 19.58], [0.316, 5.081, 17.419], [10.347, 9.031, 21.469], [8.596, 9.353, 23.284], [5.097, 6.543, 23.235], [3.349, 5.25, 22.86], [10.345, 1.253, 21.274], [3.35, -0.0, 22.861], [1.594, 6.545, 23.227], [8.611, 2.512, 19.55], [1.594, 1.296, 23.231], [10.186, 1.259, 19.172], [10.375, 6.209, 19.193], [6.873, 2.6, 17.455], [6.848, 0.001, 22.861], [3.35, 3.781, 21.47], [8.596, 2.665, 21.758], [5.342, 0.005, 18.83], [6.844, 3.782, 21.471], [3.349, 1.254, 21.278], [5.098, 9.352, 23.288], [3.607, 1.203, 19.138], [6.842, 6.504, 21.279], [7.236, 5.964, 14.358], [6.845, 9.032, 21.468], [1.601, 2.081, 19.603], [10.347, 6.503, 21.274], [8.596, 7.916, 21.758], [6.846, 5.25, 22.862], [0.192, 0.744, 12.722], [6.851, 7.996, 17.811], [8.72, 9.033, 18.125], [3.123, 7.416, 17.609], [6.665, 7.188, 15.891], [1.6, 4.103, 23.284], [3.349, 6.504, 21.277], [5.101, 1.294, 23.237], [8.545, -0.064, 19.555], [8.599, 6.542, 23.228], [3.315, 6.154, 19.2], [6.798, 6.371, 19.13], [10.349, 3.779, 21.469], [5.098, 7.914, 21.76], [1.599, 2.665, 21.757], [10.348, 5.251, 22.858], [10.258, 7.596, 17.706], [6.945, 1.24, 18.981], [5.081, 8.422, 15.828], [5.097, 2.664, 21.761], [6.846, 1.256, 21.277], [10.385, 2.44, 17.546], [0.095, 1.315, 14.524], [3.255, 6.61, 14.658], [8.471, 1.049, 15.411], [3.534, 5.172, 12.523], [8.408, 8.031, 15.456], [3.242, 8.901, 14.571], [1.573, 9.513, 12.758], [2.163, 4.407, 14.767], [3.834, 1.36, 10.752], [6.839, 3.805, 13.92], [8.671, 3.882, 17.455], [1.619, 3.561, 18.069], [8.672, 3.283, 15.175], [5.087, 5.169, 19.095], [7.769, 10.558, 17.18], [4.777, 8.832, 17.925], [6.759, 5.526, 17.091], [0.168, 3.61, 14.162], [5.009, 3.822, 17.318]]}, "notes_on_the_results": {"known_limit": "Where our DFT code holds a lanthanide's 4f shell in the core, it uses pslibrary's PAW files with an added f projector. That projector was set by agreement with VASP, so a repeat in VASP isn't wholly independent. "}, "run_times": ["melt and quench of 2 cells with the learned potential PET-MAD, 64 runs (164 atoms): 1,965 to 4,419 s each on 4 vCPUs (AMD EPYC, Intel Xeon).", "r²SCAN relaxation in our DFT code, 128 runs (164 atoms): 109 to 863 s each on 16 vCPUs (AMD EPYC, Intel Xeon).", "HSE06 single point in our DFT code, 4 runs (164 atoms): 542 to 845 s each on 16 vCPUs (AMD EPYC, Intel Xeon)."]}